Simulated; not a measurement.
{"formula": "MgInVO4", "space_group": "C2/m", "property": "magnetocrystalline anisotropy and orbital moments", "method": {"name": "r²SCAN with spin–orbit coupling, in the projected form, by second variation, without the spins' canting", "program": "dft", "known_error": "Our tests hardly cover such a crystal, and so don't give its error. r²SCAN has no unique form for spins that can tilt. On 60 random magnets with small cells, in the DFT code but with older PAW data and coarser k-meshes, the spin–orbit part in its multicollinear form, which we trust less, differed from the projected form's by a median of 21%, and had the other sign for 6."}, "notes": ["Spin–orbit coupling is added to the collinear state by second variation. In r²SCAN the spin moments within atomic spheres are V ±1.56 μB. This calculation leaves out the U, so its moments and gap differ from the ground state's. Without spin–orbit coupling, and on a rough k-mesh, the gap is about 0.8 eV.", "The remaining notes are on the crystal's structure and ground state.", "In our tests on oxides, the gap in r²SCAN with a U missed measured ones by 0.5 eV on average, and was about as often too wide as too narrow.", "r²SCAN+U can choose the wrong magnetic order, or give one to a crystal that really has none.", "With a U, an order of the d orbitals can distort a crystal far more than it really does."], "caution": "Some of these results are doubtful; see the notes after them.", "structure": {"cell": {"a": 10.76, "b": 6.043, "c": 6.203, "beta": 125.11}, "sites": [["Mg", "4i", 0.3774, 0, 0.6275], ["In", "2a", 0, 0, 0], ["In", "2c", 0, 0, 0.5], ["V", "4e", 0.25, 0.25, 0], ["O", "4i", 0.2477, 0, 0.7711], ["O", "4i", 0.2498, 0, 0.2227], ["O", "8j", 0.0157, 0.2433, 0.7664]], "relaxed_in": "r²SCAN+U (U = 1 eV on V)", "starting_structure": "a calculated one from the Alexandria database"}, "values": {"anisotropy_constant_MJ_per_m3": 0.094, "anisotropy_energy_meV_per_magnetic_atom": 0.049, "easy_axis": "b", "hard_axis": "[1 0 −0.05]", "direction_is_clear_of_the_known_error": false, "orbital_moments_μB": {"spins along b": {"V": -0.038}, "spins along [0.34 0 1]": {"V": -0.033}}}, "ground_state": {"method": "r²SCAN+U", "program": "dft", "energy_above_hull_meV_per_atom": 62, "magnetic_order": "antiferromagnetic"}, "notes_on_the_results": {"notes": ["In the calculated order, spins are parallel out to 3.02 Å, and opposed in half of the V–V pairs at 5.38 Å and in none at 6.04 Å. The real crystal's pattern can be another.", "These values may be far off, even in sign, since it is an insulator whose V has 2 of one spin's d orbitals, and none of the other's, over 80% full.", "The easiest direction comes out as b. Spins along [0.34 0 1] cost 0.049 meV per magnetic atom more, and along [1 0 −0.05], the hardest, 0.141. The barrier between the first two is K = 0.094 MJ/m³. K is less than semilocal functionals usually miss by in an insulator, so which direction is easier isn't settled.", "In meV per magnetic atom, the energy along [0.34 0 1] less that along b is made of +0.0153 from spin–orbit coupling in second variation and +0.0332 from the dipolar fields between the atoms (without a sample's shape). Half the change in each element's spin–orbit energy is Mg +0.0000, In −0.0013, V +0.0155, O +0.0012. That splits what two elements cause together equally between them, and would add up to the first part if second order were exact.", "Orbital moments are means over a site's atoms, projected on orthogonalised (Löwdin) atomic orbitals, in second variation, and positive where parallel to the atom's spin.", "The dipolar part is summed over the spin density of the run without spin–orbit coupling. It leaves out each atom's field on itself, taking an atom to be all the points that lie nearest to it. With touching spheres as the atoms, it would be +0.0313 meV per magnetic atom, in place of +0.0332.", "In its projected form, r²SCAN sees the spin density only along the direction that is being tested, so a tilt of the spins away from that direction has no exchange field. Symmetry lets the spins cant when they lie along some of these directions. The projected form leaves out the energy of that canting, which can exceed the whole anisotropy, and reverse its sign. Second variation in the multicollinear form, which includes canting but can also give an ion a false anisotropy, above all one of spin ½, would make the whole energy along [0.34 0 1] less that along b +0.039 meV per magnetic atom, in place of +0.049.", "The finest k-mesh has 512 points, with a smearing of 0.05 eV. The directions are compared by their free energies at that smearing. The PAW data and the cutoff, of 594 eV, are the defaults of the DFT code.", "The anisotropy is for 0 K, and includes the dipolar energy. We haven't tested the orbital moments against measurements. The anisotropy belongs to the distorted crystal, and can be quite different in space group Imma, with which the relaxation began.", "The remaining notes are on the crystal's structure and ground state.", "The crystal's structure is within 0.1 Å of space group Imma.", "The crystal's relaxation began in space group Imma with 14 atoms in the primitive cell, and didn't keep that symmetry."]}, "run_times": {"this_property": ["r²SCAN single point, 2 runs (28 atoms, spin-polarised): 23 s (30 k-points) and 30 s (64 k-points) on 8 vCPUs (Intel Xeon).", "NumPy and SciPy, dipolar sum over the spin density: 12 s on 8 vCPUs (Intel Xeon).", "r²SCAN single point with force-theorem magnetic anisotropy, continued from the converged state, 3 runs (28 atoms, 64 k-points, spin-polarised): from 79 s to 6.6 min (512-point k-mesh for the non-self-consistent bands) on 8 vCPUs (Intel Xeon), summing to 13 min.", "Together these used 1.9 vCPU-hours."]}}